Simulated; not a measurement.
{"formula": "PrIrIn5", "space_group": "P4/mmm", "property": "surface energy and work function", "of": {"face": "(0 0 1)", "terminations": ["PrIn, with 2 In at 2.32 Å beneath it as cut", "2 In, with Ir at 1.47 Å beneath it as cut"]}, "method": {"name": "r²SCAN on a slab", "program": "our DFT code", "known_error": "In our r²SCAN tests, work functions were 0.2 eV too low on average and up to 0.7 (37 faces of 16 crystals), and five elements' mean surface energies within 21% of measurement; compounds' are untested."}, "notes": ["The surface stress is rough: in our test on one face of a metal, it went from 0.8 to 1.9 N/m with the mesh and the thickness.", "The cut breaks 18.2 In–In (3.30 Å) and 18.2 Pr–In (3.30 Å) bonds per nm², for the two new faces together.", "The slab's two sides differ, so its energy and stress are their means, and any pair of numbers is in the order of the terminations.", "The slab is bare and stoichiometric. A learned potential (PET-OMat) chose its cut and starting positions, from which r²SCAN relaxed it, with its middle held. A reconstruction may have been missed, and no other thickness was tried.", "The values leave out spin–orbit coupling.", "The remaining notes are on the crystal's structure and ground state.", "Pr is calculated as trivalent, with its 4f electrons held in the core, so their moment and levels are left out. Its PAW file is pslibrary's, regenerated with an added f projector that was set by agreement with VASP.", "The ground state's values with spin–orbit coupling are our DFT code's without it, plus the changes that VASP finds in r²SCAN, since our DFT code can't add it with our PAW files that hold 4f electrons in the core."], "structure": {"cell": {"a": 4.684, "c": 7.581}, "sites": [["Pr", "1a", 0, 0, 0], ["Ir", "1b", 0, 0, 0.5], ["In", "1c", 0.5, 0.5, 0], ["In", "4i", 0, 0.5, 0.3058]], "relaxed_in": "r²SCAN", "starting_structure": "a calculated one from the Materials Project", "slab": {"atoms": 14, "thickness_A": 15.2, "surface_cell": {"a": 4.68, "b": 4.68, "gamma": 90.0}}}, "values": {"mean_surface_energy_J_per_m2": 0.92, "work_function_eV": [3.4, 4.08], "mean_tensile_surface_stress_averaged_over_directions_N_per_m": 1.2, "outer_atoms_move_out_from_slab_middle_A": [{"Pr": -0.11, "In": -0.12}, {"In": 0.07}]}, "ground_state": {"method": "r²SCAN", "program": "our DFT code", "energy_above_hull_meV_per_atom": 0, "magnetic_order_without_4f_moments": "none"}, "run_times": {"this_property": ["The learned potential PET-OMat, first guess at the structure, which DFT may not use (7 atoms): 9 s on 4 vCPUs (AMD EPYC).", "The learned potential PET-OMat, screening and relaxations of candidate slabs, 3 runs (at most 112 atoms): from 39 s (1 face) to 3.1 min (13 faces) on 16 vCPUs (Intel Xeon), summing to 4.5 min.", "Our DFT code, r²SCAN relaxation in a fixed cell, 4 runs (cell with vacuum): from 34 s (42 atoms, 24 k-points, 5 steps) to 80 s (35 atoms, 24 k-points, 5 steps) on 16 vCPUs, summing to 3.5 min.", "Our DFT code, r²SCAN single point, 4 runs: from 12 s (14 atoms, 672 k-points) to 2.7 min (42 atoms, 48 k-points, cell with vacuum) on 16 vCPUs, summing to 5.0 min.", "Our DFT code, r²SCAN single point, 4 runs: from 35 s (7 atoms, 1,296 k-points) to 2.7 min (7 atoms, 1,404 k-points) on 4 vCPUs (Intel Xeon), summing to 5.8 min.", "Together these used 3.9 vCPU-hours.", "These runs were for 4 cuts of its faces together."]}}